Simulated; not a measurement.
{"formula": "Pu2SeCl2", "space_group": "R-3m", "property": "magnetic ground state among collinear orders", "method": {"name": "r²SCAN+rVV10", "program": "dft", "known_error": "On compounds of Ce, Yb and the actinides in our tests, it told rightly whether a magnet has a net moment or is an antiferromagnet in 29 of 41, and gave moments to 30 of 43 that have no magnetic order."}, "notes": ["The moments are spins alone, and a site's is that within a sphere whose radius is about 0.4 of its atom's shortest bond.", "The values with spin–orbit coupling rest on a further run, with no atom moved and the spins started along c. All the others leave it out. A small change in an actinide's spin doesn't show that the coupling matters little.", "A partly filled 5f shell has several states in r²SCAN, and a calculation can end in one that is up to 0.1 eV per atom above the lowest, with another gap and another ranking of the magnetic orders. In our tests, r²SCAN's volumes for metals with moments on plutonium ran from 6% too small to 10% too large.", "The moments on plutonium are the spins alone, without the orbital moment, which opposes the spin and is usually as large or larger. The real moments on plutonium, and their order, may be quite different, and in many such metals they vanish. With five 5f electrons plutonium's real moment is about 1 μB at most, and with six it is zero, so a larger spin here doesn't mean a larger real moment.", "DFT can miss strong correlation in the 5f bands of plutonium, so the real states at the Fermi level may be quite different.", "Without a U, r²SCAN+rVV10 can turn an insulating oxide or halide with moments into a metal.", "r²SCAN+rVV10 can give a metal moments that are too large, or that the real one lacks, and can choose the wrong order."], "caution": "Some of these results are doubtful; see the notes after them.", "values": {"magnetic_order": "antiferromagnetic", "kind_of_order_is_decided_in_this_method": true, "net_moment_μB_per_formula_unit": 0.0, "site_moments_μB": {"Pu": [5.06, -5.06]}, "with_spin_orbit": {"sizes_of_spin_moments_μB": {"Pu": 4.84}}, "without_it_on_the_same_k_points": {"sizes_of_spin_moments_μB": {"Pu": 5.06}}, "list_of_orders": [{"order": "the ground state's order (spins opposed in none of the Pu–Pu pairs at 4.07 Å, all at 4.21 Å, all at 5.85 Å and all at 5.98 Å)", "energy_meV_per_magnetic_atom": -2.6}, {"order": "spins opposed in none of the Pu–Pu pairs at 4.07 Å, all at 4.21 Å, all at 5.85 Å and none at 5.98 Å", "energy_meV_per_magnetic_atom": -1.9}, {"order": "spins opposed in none of the Pu–Pu pairs at 4.07 Å, none at 4.21 Å, none at 5.85 Å and all at 5.98 Å", "energy_meV_per_magnetic_atom": -0.2}, {"order": "parallel spins", "energy_meV_per_magnetic_atom": 0}]}, "structure": {"cell": {"a": 3.955, "c": 29.141}, "sites": [["Pu", "6c", 0, 0, 0.3945], ["Se", "3a", 0, 0, 0], ["Cl", "6c", 0, 0, 0.2149]], "relaxed_in": "r²SCAN+rVV10", "starting_structure": "a calculated one from the Alexandria database"}, "ground_state": {"method": "r²SCAN+rVV10", "program": "dft", "energy_above_hull_meV_per_atom": 67}, "notes_on_the_results": {"notes": ["By their coarse meshes of k-points, the list's energies can be several meV off.", "Spins are parallel out to 3.96 Å, and opposed in all of the Pu–Pu pairs at 4.23 Å and in all at 5.79 Å. The spins form alternating (001) layers, 3.6 to 6.1 Å apart. The pairs that Se bridges at over 140° are Pu–Se–Pu at 5.79 Å (180°), all opposed.", "This is the lowest state found from nine collinear starts. The list's distances and energies, per Pu, are from rougher runs with fewer k-points, on the structure relaxed from parallel spins. With the two compared states relaxed and with the full k-points, this state lies 19.4 meV per Pu below parallel spins. The list leaves out further states, from +22 up.", "This order ends lower than in the list, after a relaxation that strains the crystal by up to 2.8%.", "Spin–orbit coupling takes the ground state's density of states at the Fermi level from 0.65 to 0.34 per eV per atom. So large a change may come from a sharp peak, and is then unreliable."]}}